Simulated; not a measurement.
{"formula": "Zn2FeRh3O8", "space_group": "R-3m", "property": "altermagnetism and spin splitting", "method": {"name": "r²SCAN+U (U = 2.5 eV on Fe)", "program": "dft", "known_error": "Its classing of a given order agreed with a second analysis for all 137 antiferromagnets in our tests, so it is as sure as the calculated order and structure."}, "notes": ["These values belong to the calculated collinear order, which may well not be the real one, and another order would have others.", "The remaining notes are on the crystal's structure and ground state.", "In our tests on oxides, the gap in r²SCAN with a U missed measured ones by 0.5 eV on average, and was about as often too wide as too narrow.", "r²SCAN+U can choose the wrong magnetic order, or give one to a crystal that really has none."], "structure": {"cell": {"a": 6.07, "c": 14.383}, "sites": [["Zn", "6c", 0, 0, 0.3792], ["Fe", "3a", 0, 0, 0], ["Rh", "9d", 0.5, 0, 0.5], ["O", "6c", 0, 0, 0.24], ["O", "18h", 0.1539, 0.8461, 0.0856]], "relaxed_in": "r²SCAN+U (U = 2.5 eV on Fe)", "starting_structure": "a guess, made by putting other elements into another crystal's structure, and relaxing or resizing it with learned potentials"}, "values": {"is_altermagnet": false, "largest_spin_moment_within_a_sphere_μB": 4.0}, "ground_state": {"method": "r²SCAN+U", "program": "dft", "energy_above_hull_meV_per_atom": 0, "magnetic_order": "antiferromagnetic"}, "notes_on_the_results": {"notes": ["In the calculated order, spins are opposed in 2/3 of the Fe–Fe pairs at 5.94 Å and in 2/3 at 6.07 Å. The real crystal's pattern can be another.", "It isn't an altermagnet, since a translation takes one spin's atoms to the other's, which makes the two spins' bands the same at every k-point. None of the orders that were searched is one."]}}